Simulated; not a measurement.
{"defect": "a dangling bond on As, backed by two Ga and one In", "passivant": "OH", "place": "1.0 Å into the In₀.₅Ga₀.₅As from interface 2, the lower (110) face of In₀.₅Ga₀.₅As under Al₂O₃", "stack": "Al₂O₃ on In₀.₅Ga₀.₅As(110)", "series": ["one dangling bond's passivants (at H120, a dangling bond on As, backed by two Ga and one In) in a stack of Al₂O₃ on In₀.₅Ga₀.₅As(110), by the passivant", "OH on the dangling bonds in a stack of Al₂O₃ on In₀.₅Ga₀.₅As(110)"], "model": "The clean cell has 262 atoms and is 11.8 × 12.5 Å in the plane. It repeats 18 Å of In₀.₅Ga₀.₅As and 12 Å of amorphous Al₂O₃, with no vacuum. The cell is a periodic stack of 18 Å of In₀.₅Ga₀.₅As(110), at its own r²SCAN lattice in the plane, and 12 Å of amorphous Al₂O₃, of about 3.2 g/cm³. The alloy is ordered, with In and Ga in alternate (110) planes, and Ga in the outer ones. The channel's two faces have 8 Ga–O, 4 As–Al, 2 Ga–H and 2 As–H bonds. The film has just enough oxygen to close every shell. The learned potentials NEP89 and PET-MAD melted the film and cooled it over about 110 ps, with restraints that kept the faces' chosen bonds, the layers and a small dipole, and kept it from crystallising. It was chosen from several such quenches for a clean gap and a weak field in the channel, in r²SCAN. r²SCAN made and undid 12 defects in it, to let it settle, and relaxed its atoms and its period. A real interface has many local structures, and this is only one model. Its faces' As was allowed to bond to the film's metal but not to O, which sets a large dipole. Six As and two Ga atoms there are threefold. In HSE06 the film's bands, and probably its defects' levels with them, lie 1.5 eV lower against the channel than on a cation-terminated (001) face, and the barrier for electrons is 1.2 eV in place of 2.8. Measured barriers are nearer the latter.", "method": "Plane-wave PAW DFT in our DFT code, with waves that fade out about a cutoff of 510 eV and end at 561, the one k-point (¼, ¼, ¼) and 0.01 eV of Gaussian smearing. The meta-GGA r²SCAN and the screened hybrid HSE06 each relaxed all the atoms, at a fixed lattice. The learned potential PET-MAD, which knows no charge, relaxed 12 starts of the bare defect and 54 with the passivant, and proposed their forms. Rough neutral single points, and then the relaxed states' orbitals, suggested which charges could be stable with the Fermi level between about -1.6 and 2.2 eV on HSE06's scale below. No charge past ±4 was tried, nor past ±2 in a cell that differs from the clean one only by an O atom or an added H. r²SCAN relaxed the likeliest forms, and any that were built by rule, with the charge 0 or −1 when bare and +2, +1, 0, −1 or −2 with the passivant. In each charge that the passivated one held, it also relaxed any new form among the lowest two that another learned potential found from those forms and 32 or more distortions. For the passivated defect that search had two rounds, whose starts and forms are counted together, repeats included. The second had more and other distortions, and handed up to twice as many forms to r²SCAN. HSE06 relaxed the lowest of them, and further starts. Each charge's lowest state was then solved again with a free spin and a search for lower electronic states. A charge counts only if it stays at the defect, and its periodic images are removed by this study's own solution of Komsa and Pasquarello's model for layered dielectrics. The single points are only of the charges that HSE06 holds. So small a cell can't show a shallow level. A layer's band edges are calculated apart, in the same functional on a k-mesh, and lined up by the potential at its inner atoms. They are the bulk material's, and lack a thin layer's confinement, though a monolayer's are those of the lone sheet. A crystal's have r²SCAN's shift from spin–orbit coupling, which nothing else has, and a glass's lie in the tails of its bands. No energy has vibrations or temperature.", "known_errors": "Against 10 measured activation energies of H₂'s reaction with dangling bonds and of the H's loss, with zero-point terms, HSE06 was 0.35 eV off on average (16% of their size). That missed our marks, but beat predicting no change between like cases. The others' mean misses were: HISS 0.36 eV (17%), r²SCAN 0.39 eV (18%). At the Si and Ge of a channel, its barriers counted from H₂ in the gas were on average 0.33 eV too low (21%), and its energies to free an H atom 0.48 eV too high (18%). Some of the measured barriers count from H₂ dissolved in the oxide, which could move that first error by 0.1 eV (6%) either way. Those are all in Si, SiGe, SiC or SiO₂, and no other material's, passivant's or step's energy was checked. r²SCAN's anharmonic X–H stretches were on average 2.6% from 12 measured ones, some of them on free surfaces. That failed our check, as it did no better between like cases than predicting no change. Against 10 measured levels of dangling bonds at Si and SiC under SiO₂, HSE06 was 0.58 eV off on average (28% of the gap). That failed our check, as it did no better between like cases than predicting no change. On Si its +1/0 levels were on average 0.31 eV too low (28%), and its 0/−1 levels 0.13 eV too high (12%). On SiC those of a C adatom over a second-layer C, which may not be the measured centre, were 2.01 eV too high (62%). Against 46 measured levels of main-group defects in bulk crystals, placed in the middle of such stacks' channels, HSE06 gave a value for 43, and was 0.13 eV off on average (7% of the gap). That missed our marks, but beat predicting no change between like cases. Against 24 measured levels of transition metals placed likewise, HSE06 was 0.18 eV off on average (13% of the gap). That passed our check. Against 9 measured levels in insulators, which are less surely assigned, HSE06 gave a value for 7, and was 0.54 eV off on average (8% of the insulator's calculated gap), mostly too low. That missed our marks, but beat predicting no change between like cases. Against 36 measured valence offsets at insulators, HSE06 was 0.73 eV off on average (36% of their size), mostly too low. That missed our marks, but beat predicting no change between like cases. HSE06's isotropic hyperfine couplings were a median of 22% from 9 measured ones. That missed our marks, but beat predicting no change between like cases. This stack's HSE06 barrier for holes from In₀.₅Ga₀.₅As into amorphous Al₂O₃, as a mean over its interfaces, is 1.04 eV (39%) over one laboratory's measurement. This stack's HSE06 barrier for electrons from the valence edge of In₀.₅Ga₀.₅As into amorphous Al₂O₃, as a mean over its interfaces, is 1.63 eV (48%) under the median of 2 laboratories' measurements. A 4×4 k-mesh moved r²SCAN's formation energies of seven defects by up to 0.03 eV (about 1%) in a stack on Si that is 12 Å wide, and a Si vacancy's by 0.18 eV (about 5%) in one of 11 Å. The search for forms had one round unless the method says two, and it can miss a lower one, above all in a glass. After one round, a harder search put some charge over 0.1 eV lower in r²SCAN in 18 of 70 random defects, by 0.55 eV on average (19% of those formation energies) and up to 1.3. After two, a third round did so in 8 of 50 others, by 0.47 eV on average (23% of those formation energies) and up to 1.0. A state with fewer than two unpaired electrons had our DFT code's light search for lower electronic states, and its standard one lowered none of 180 such states. In 139 defects, VASP's r²SCAN levels on the same structures differed by 0.02 eV on average (0.8% of the first layer's HSE06 gap). In 73 cases drawn at random, a wider search from another seed found a passivated form over 0.1 eV lower in r²SCAN for 21, by up to 3.44 eV (74% of its binding energy). In 69 cases, VASP's r²SCAN binding energy on the same structures differed by 0.03 eV on average (0.5%).", "notes": ["The stack was built round an H atom at this site, so a larger passivant may have less room than one that was there as the insulator grew.", "In each charge the search preferred forms in which the passivant stays as a cap on that atom. One with other bonds can be lower.", "In HSE06 the passivant isn't only a cap, as it also bonds to other atoms: in charge 0, −1 and −2, Ga8. Such a charge's energies aren't those of one bond.", "At a level outside the gap of In₀.₅Ga₀.₅As, one of the two charges would in time give its carrier to those bands. It stays at the defect here, since this thin cell's gap is wider or its own atoms hold it."], "conventions": "Edges, levels and orbitals count from each functional's own valence edge of In₀.₅Ga₀.₅As, where that layer comes nearest to the bare defect. A built-in field makes that edge vary with depth, which moves any energy that changes the charge. A binding energy is what it takes to remove the passivant, and a reaction energy is negative where passivation gives energy off. An energy at an edge or at mid-gap has the Fermi level there in In₀.₅Ga₀.₅As, and each defect in its lowest held charge. Atoms keep their numbers in the clean stack, added ones follow those, and z runs across the layers. Each near atom is at its periodic image nearest the defect, so a bond may cross the cell's edge. An IAO charge is an atom's charge in our DFT code's intrinsic atomic orbitals.", "band_edges_eV": {"HSE06": {"In₀.₅Ga₀.₅As": {"valence": 0.0, "conduction": 0.52}, "amorphous Al₂O₃": {"valence": -3.28, "conduction": 2.15}}, "HISS": {"In₀.₅Ga₀.₅As": {"valence": 0.0, "conduction": 0.84}, "amorphous Al₂O₃": {"valence": -3.83, "conduction": 2.67}}, "TASK": {"In₀.₅Ga₀.₅As": {"valence": 0.0, "conduction": 0.83}, "amorphous Al₂O₃": {"valence": -2.86, "conduction": 3.25}}, "r²SCAN": {"In₀.₅Ga₀.₅As": {"valence": 0.0, "conduction": 0.19}, "amorphous Al₂O₃": {"valence": -2.64, "conduction": 1.74}}, "G₀W₀ from HSE06, in the bulk crystal, on HSE06's scale, with no like correction to the defect's levels": {"known_error": "G₀W₀'s edges aren't shown to be better than the hybrids'. It has no vertex terms or vibrations, its gap of Si is 1.41 eV, or 26% over the 1.12 measured at room temperature, and a start from r²SCAN made seven crystals' gaps 6 to 15% narrower.", "In₀.₅Ga₀.₅As": {"valence": -0.53, "conduction": 0.14}}}, "binding_energy_eV": {"against a free OH radical": {"with both in charge 0": {"HSE06": 2.48, "HISS": 2.57}, "with both in charge −1": {"HSE06": 1.03, "HISS": 1.07, "r²SCAN": 1.2}, "at the valence edge": {"HSE06": 2.36, "HISS": 2.57, "r²SCAN": 2.24}, "at mid-gap": {"HSE06": 2.1, "HISS": 2.16, "r²SCAN": 2.15}, "at the conduction edge": {"HSE06": 1.84, "HISS": 1.74, "r²SCAN": 2.05}}}, "reaction_energy_at_mid-gap_eV": {"exchanging atoms with O₂ molecules and H₂ molecules": {"HSE06": -1.71, "HISS": -1.93, "r²SCAN": -1.7}, "from H₂O, giving off 1/2 H₂": {"HSE06": 0.91, "HISS": 0.83, "r²SCAN": 0.79}}, "effect on the gap of In₀.₅Ga₀.₅As": {"bare, it has the charge −1 across the gap, as a fixed charge or an ionised acceptor; with the passivant, it is neutral across the gap": ["HSE06", "TASK", "r²SCAN"], "bare, it has a deep level in the gap; with the passivant, it is neutral across the gap": ["HISS"]}, "lowest_held_charges_as_the_Fermi_level_rises_through_that_gap": {"bare": {"HSE06": ["−1"], "HISS": ["0", "−1"], "TASK": ["−1"], "r²SCAN": ["−1"]}, "passivated": {"HSE06": ["0"], "HISS": ["0"], "TASK": ["0"], "r²SCAN": ["0"]}}, "charge_transition_levels_eV": {"bare": {"0/−1": {"HSE06": -0.12, "HISS": 0.01, "TASK": -0.2}}, "passivated": {"0/−1, which are never the lowest together in HSE06": {"HSE06": 1.33, "HISS": 1.51, "TASK": 1.31, "r²SCAN": 1.04}, "0/−2": {"HSE06": 1.25, "HISS": 1.47, "TASK": 1.28, "r²SCAN": 1.0}, "−1/−2, which are never the lowest together in HSE06": {"HSE06": 1.18, "HISS": 1.43, "TASK": 1.25, "r²SCAN": 0.96}}}, "agreement_of_the_functionals": {"spread_of_the_binding_energy_at_mid-gap": "0.06 eV, or 3% of HSE06's binding energy", "all_give_the_reaction_with_the_elements_one_sign": true}, "bare_at_mid-gap_in_HSE06": [{"charge": "−1", "net_spin_moment_mu_B": 0, "atoms": [{"atom": "As9", "bonds_angstrom": {"Ga8": 2.411, "Ga10": 2.484, "In19": 2.593}, "bond_angles_degrees": [100.0, 101.8, 107.8], "iao_charge": -0.26, "iao_charge_in_the_clean_stack": -0.12}], "largest_move_of_a_host_atom_angstrom": {"within 5 Å": 0.5, "beyond": 0.1}, "included_correction_for_periodic_images_eV": 0.06}], "passivated_in_HSE06": [{"charge": "0", "net_spin_moment_mu_B": 0, "atoms": [{"atom": "O263", "bonds_angstrom": {"H264": 1.049, "As9": 1.882, "Ga8": 1.887}, "bond_angles_degrees": [104.6, 108.6, 138.0], "iao_charge": -0.7}, {"atom": "H264", "bonds_angstrom": {"O263": 1.049, "O170": 1.389}, "bond_angles_degrees": [174.8], "iao_charge": 0.37}, {"atom": "As9", "bonds_angstrom": {"O263": 1.882, "Ga10": 2.477, "In19": 2.639}, "bond_angles_degrees": [96.7, 98.2, 104.1], "iao_charge": 0.21, "iao_charge_in_the_clean_stack": -0.12}, {"atom": "Ga8", "bonds_angstrom": {"O263": 1.887, "As20": 2.357, "As7": 2.372}, "bond_angles_degrees": [96.5, 119.1, 144.5], "iao_charge": 0.52, "iao_charge_in_the_clean_stack": 0.37}, {"atom": "O170", "bonds_angstrom": {"H264": 1.389, "Al253": 1.723, "Al152": 1.771}, "bond_angles_degrees": [115.6, 115.7, 117.6], "iao_charge": -0.91, "iao_charge_in_the_clean_stack": -0.86}, {"atom": "Al127", "bonds_angstrom": {"O248": 1.807, "O150": 1.819, "O229": 1.827, "O239": 1.866}, "bond_angles_degrees": [93.1, 96.7, 100.4, 103.6, 111.7, 145.2], "iao_charge": 1.33, "iao_charge_in_the_clean_stack": 1.31}, {"atom": "O196", "bonds_angstrom": {"Al216": 1.665, "Al149": 1.731}, "bond_angles_degrees": [123.8], "iao_charge": -0.93, "iao_charge_in_the_clean_stack": -0.91}], "new_bonds_angstrom": {"Ga8–O263": 1.89, "As9–O263": 1.88, "O170–H264": 1.39, "O263–H264": 1.05}, "broken_bonds_angstrom": {"Ga8–As9": 3.52, "Ga8–O170": 3.55, "Al127–O196": 2.58}, "largest_move_of_a_host_atom_angstrom": {"within 5 Å": 1.2, "beyond": 0.38}, "included_correction_for_periodic_images_eV": 0.0, "near_atoms_angstrom": {"O263": [0.21, 0.46, 0.39], "H264": [0.93, 0.33, -0.37], "As9": [-1.14, -0.78, -0.02], "O170": [1.78, 0.15, -1.45], "Ga8": [0.35, 2.22, 1.05], "Ga10": [0.22, -2.82, 0.33], "O119": [-1.01, 1.65, -2.43], "Al152": [1.71, -1.44, -2.23], "Al143": [-1.18, -0.02, -2.97], "O133": [0.0, -1.34, -2.9], "In19": [-2.54, -0.56, 2.2], "Al253": [2.02, 1.48, -2.51], "O121": [1.47, -3.0, -1.34], "As20": [2.05, 1.79, 2.62], "As22": [1.79, -2.56, 2.21], "O228": [-2.87, -0.48, -2.62], "In13": [3.37, -0.47, 2.08], "As7": [-1.06, 3.9, 0.14], "O181": [1.33, 3.14, -2.36], "O151": [1.04, 1.15, -3.9], "As12": [-1.28, -4.66, -0.18], "O150": [-1.31, 0.24, -4.77], "Al149": [-3.37, -2.12, -3.14], "O229": [-4.05, 1.46, -4.47], "Al127": [-2.94, 0.47, -5.53], "O196": [-4.2, -1.55, -4.54], "O248": [-2.79, -1.02, -6.54], "O239": [-2.61, 1.69, -6.91], "Al216": [-5.82, -1.82, -4.83]}}, {"charge": "−1", "net_spin_moment_mu_B": 1, "atoms": [{"atom": "O263", "bonds_angstrom": {"H264": 1.022, "As9": 1.866, "Ga8": 1.977}, "bond_angles_degrees": [95.2, 101.4, 141.8], "iao_charge": -0.69}, {"atom": "H264", "bonds_angstrom": {"O263": 1.022}, "iao_charge": 0.37}, {"atom": "As9", "bonds_angstrom": {"O263": 1.866, "Ga10": 2.475, "In19": 2.633}, "bond_angles_degrees": [94.4, 99.0, 103.9], "iao_charge": 0.21, "iao_charge_in_the_clean_stack": -0.12}, {"atom": "Ga8", "bonds_angstrom": {"O263": 1.977, "As20": 2.416, "As7": 2.446}, "bond_angles_degrees": [89.4, 114.3, 132.0], "iao_charge": 0.22, "iao_charge_in_the_clean_stack": 0.37}, {"atom": "O170", "bonds_angstrom": {"Al253": 1.716, "Al152": 1.751}, "bond_angles_degrees": [118.6], "iao_charge": -0.92, "iao_charge_in_the_clean_stack": -0.86}], "new_bonds_angstrom": {"Ga8–O263": 1.98, "As9–O263": 1.87, "O140–Al152": 2.25, "O263–H264": 1.02}, "broken_bonds_angstrom": {"Ga8–As9": 3.63, "Ga8–O170": 3.24}, "largest_move_of_a_host_atom_angstrom": {"within 5 Å": 1.15, "beyond": 0.4}, "hirshfeld_spins": {"Ga8": 0.39, "As20": 0.1, "As7": 0.09, "Al253": 0.06}, "hyperfine_couplings_MHz": [{"atom": "Ga8", "isotope": "Ga-69", "isotropic": 1635.6, "principal_values": [1540.7, 1545.7, 1820.5]}, {"atom": "As20", "isotope": "As-75", "isotropic": 151.2, "principal_values": [117.9, 122.1, 213.7]}, {"atom": "As7", "isotope": "As-75", "isotropic": 152.3, "principal_values": [122.7, 127.4, 206.8]}, {"atom": "In24", "isotope": "In-115", "isotropic": 176.3, "principal_values": [165.1, 167.4, 196.3]}], "localised_orbitals": [{"eV": 0.6, "spin": "up", "filling": 1.0, "share_on_the_near_atoms": 0.72, "largest_shares": {"Ga8": 0.34, "As20": 0.11, "As7": 0.1}}], "included_correction_for_periodic_images_eV": 0.06}, {"charge": "−2", "net_spin_moment_mu_B": 0, "atoms": [{"atom": "O263", "bonds_angstrom": {"H264": 1.022, "As9": 1.847, "Ga8": 2.071}, "bond_angles_degrees": [86.1, 99.6, 136.6], "iao_charge": -0.7}, {"atom": "H264", "bonds_angstrom": {"O263": 1.022}, "iao_charge": 0.37}, {"atom": "As9", "bonds_angstrom": {"O263": 1.847, "Ga10": 2.47, "In19": 2.623}, "bond_angles_degrees": [91.4, 98.6, 104.9], "iao_charge": 0.23, "iao_charge_in_the_clean_stack": -0.12}, {"atom": "Ga8", "bonds_angstrom": {"O263": 2.071, "As20": 2.47, "As7": 2.55, "Al253": 2.671}, "bond_angles_degrees": [82.7, 88.3, 108.1, 110.9, 115.2, 133.6], "iao_charge": 0.07, "iao_charge_in_the_clean_stack": 0.37}, {"atom": "O170", "bonds_angstrom": {"Al152": 1.718, "Al253": 1.742}, "bond_angles_degrees": [125.7], "iao_charge": -0.93, "iao_charge_in_the_clean_stack": -0.86}], "new_bonds_angstrom": {"Ga8–Al253": 2.67, "Ga8–O263": 2.07, "As9–O263": 1.85, "O140–Al152": 2.12, "O263–H264": 1.02}, "broken_bonds_angstrom": {"Ga8–As9": 3.64, "Ga8–O170": 2.97}, "largest_move_of_a_host_atom_angstrom": {"within 5 Å": 1.14, "beyond": 0.4}, "included_correction_for_periodic_images_eV": 0.26}], "higher_forms_with_the_passivant": {"charge 0": {"r²SCAN": [{"eV_higher": 0.28, "net_spin_moment_mu_B": 0, "new_bonds_angstrom": {"Ga8–O263": 1.9, "As9–O263": 1.91, "O263–H264": 0.98}, "broken_bonds_angstrom": {"Ga8–As9": 3.48}}]}, "charge −1": {"r²SCAN": [{"eV_higher": 0.05, "net_spin_moment_mu_B": 1, "new_bonds_angstrom": {"Ga8–O263": 1.99, "As9–O263": 1.89, "O263–H264": 0.97}, "broken_bonds_angstrom": {"Ga8–As9": 3.58, "Ga8–O170": 2.79}}]}, "charge −2": {"HSE06": [{"eV_higher": 0.04, "net_spin_moment_mu_B": 0, "new_bonds_angstrom": {"Ga8–Al253": 2.63, "Ga8–O263": 2.07, "As9–O263": 1.86, "O140–Al152": 2.27, "O263–H264": 0.96}, "broken_bonds_angstrom": {"Ga8–As9": 3.61, "Ga8–O170": 2.8}}]}}, "charges_tried_and_not_held_with_the_passivant": {"r²SCAN": {"+2": "a hole lay in the stack's own filled states, wholly or in part", "+1": "the charge or a change of bonds went elsewhere in the stack"}}, "run_times": ["r²SCAN relaxation in our DFT code, 2 runs (261 to 262 atoms): 150 to 193 s each on 16 vCPUs (AMD EPYC).", "search of the defect's forms with the learned potential PET-MAD, 3 runs (261 to 263 atoms): 120 to 483 s each on 16 vCPUs (AMD EPYC, Intel Xeon).", "r²SCAN single point with a search for lower states in our DFT code, 2 runs (261 to 262 atoms): 126 to 340 s each on 32 vCPUs (AMD EPYC, AMD EPYC 9755).", "r²SCAN rough single points on the proposed forms in our DFT code, 5 runs (261 to 263 atoms): 52 to 327 s each on 16 vCPUs (AMD EPYC, AMD EPYC 9755, Intel Xeon, Intel Xeon 6975P-C).", "r²SCAN relaxation in our DFT code (261 atoms): 179 s on 32 vCPUs (AMD EPYC).", "HSE06 relaxation in our DFT code (262 atoms): 30 s on one H200.", "HSE06 single point with a search for lower states in our DFT code (262 atoms): 59 s on one H200.", "HSE06 relaxation in our DFT code, 3 runs (261 atoms): 530 to 1,628 s each on 32 vCPUs (Intel Xeon).", "HSE06 single point with a search for lower states in our DFT code, 2 runs (261 atoms): 1,149 to 1,271 s each on 60 vCPUs (Intel Xeon).", "HISS single point with a search for lower states in our DFT code, 6 runs (261 to 263 atoms): 71 to 98 s each on one H100.", "TASK single point with a search for lower states in our DFT code, 3 runs (261 to 262 atoms): 118 to 322 s each on 32 vCPUs (AMD EPYC, AMD EPYC 9755, Intel Xeon).", "r²SCAN relaxation in our DFT code, 16 runs (262 to 263 atoms): 15 to 65 s each on one H100.", "relaxations with a learned potential, and not DFT, 6 runs (263 atoms): 7 to 12 s each on one shared H100.", "r²SCAN single point with a search for lower states in our DFT code, 6 runs (263 atoms): 15 to 27 s each on one H100.", "HSE06 relaxation in our DFT code, 4 runs (263 atoms): 27 to 43 s each on one H100.", "HSE06 single point with a search for lower states in our DFT code, 3 runs (263 atoms): 55 to 81 s each on one H100.", "TASK single point with a search for lower states in our DFT code, 3 runs (263 atoms): 15 to 23 s each on one H100."]}